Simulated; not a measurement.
{"step": "Ti(N(CH3)2)2Cl2* → Ti(N(CH3)2)Cl2* + N(CH3)2*", "face": "Al₃Ti(110)", "about": "Part of a network of reactions for the thermal atomic layer deposition of Al3Ti on itself. The slab was cut from the crystal at rev-vdW-DF2's lattice (a = 3.833, c = 8.610 Å), and is 8.1 Å thick, with its lowest 57% of atoms held and Al outermost. In rev-vdW-DF2 it had the lowest surface energy of 23 endings of 9 low-index faces that aren't polar, each in its smallest cell, at chemical potentials midway between those of the film's equilibria with its two neighbouring solids. In rev-vdW-DF2's tests of this slab with Cl, CO and an adatom, a finer k-mesh than the energies' moved an energy of adsorption by up to 0.03 eV (1.9%), a wider cell (where the site was the same) by 0.007 eV (0.5%), and more held layers by 0.07 eV (4.5%), where the percentages are of those energies' mean size.", "method": "Plane-wave PAW DFT in our DFT code. rev-vdW-DF2 made the structures and vibrations, from starts that learned potentials proposed, and r²SCAN+rVV10, optB88-vdW and RPBE are single points on those structures. optB88-vdW is close kin to rev-vdW-DF2, so their agreement shows little, and RPBE has no dispersion, so it binds large fragments too weakly. A star marks what is adsorbed. Each fragment is alone in its cell on a clean face, where a film that grows is crowded and rough. Energies are electronic, with no zero-point energy unless they say so. The slab is Al66Ti18, with its lowest 48 atoms held, in a cell of 1.40 nm² by 27.5 Å, with a dipole correction. Its k-mesh is 2×2 shifted for structures and 3×3 shifted for energies, which are extrapolated from a Gaussian smearing of 0.2 eV. Each energy had a search for lower electronic states. rev-vdW-DF2's also tested for a magnet, and the other methods have spin only where it found one. Wavenumbers are with the slab held still, so by the reduced mass the stretch of a bond to one of its atoms is too low, by up to about half where that atom is much the lighter. Reactants and products are each at their lowest found, and apart, from runs that aren't among those timed here. For a metal complex that any cycle doses, a whole silane, H2, O2, O3 and N2O, that is only among the forms in which it lands from the gas. Free molecules and solids were relaxed in rev-vdW-DF2 too, in cells and meshes of their own, and each method has one cutoff for them and the slab. Atoms count as bonded within 1.22 times the sum of their covalent radii plus 0.1 Å, and hollows of different stacking aren't told apart.", "search": "The learned potential PET-MAD began 18 scans and 40 guesses with the bonds half made, and refined the lowest, which it also tried at 24 other places. Another learned potential climbed from 32 copies of the lowest tops. DFT tried 1 of the lowest paths, and a lower one may exist. Moves between sites and conformers are taken to be faster than the step. One calculator jumped between all these structures, which is the likely cause of any warning on its trajectory's energy.", "known_errors": ["Against 15 barriers of small molecules on Ru, Rh, Ir and NiAl, derived from measurements (three are those of functionals that match molecular beams, one of them RPBE), the mean absolute error was 0.41 eV (46% of the mean size) in rev-vdW-DF2, 0.50 (55%) in r²SCAN+rVV10, 0.35 (39%) in optB88-vdW and 0.16 (18%) in RPBE. On average rev-vdW-DF2 put the 7 from the gas 0.56 eV (77%) too low, the 5 splittings on the surface 0.29 eV (31%) too low and the 3 recombinations 0.28 eV (22%) too high. In rev-vdW-DF2, 29 differences between them of over 0.2 eV (0.87 on average) were 58% off, and 86% had the right sign. So rev-vdW-DF2 missed our pass mark (0.2 eV and 25%, with differences under 50% off and 85% right in sign). RPBE met it. Trends between faces are barely tested. No measured case had a halogen, a precursor or a large ligand, or was on Mo or a silicide.", "In all 26 whole reactions that were checked against tabulated enthalpies (of metal halides, carbonyls and RuO₄), all four methods put the way from the gaseous precursor to the film too far uphill, by a mean 1.6 to 1.9 eV a molecule (47% to 57% of the mean size). Their spread doesn't show this error, and how it's shared among the steps is unknown.", "A random 162 steps were searched again on PET-MAD alone, about three times as hard and from another seed. In rev-vdW-DF2 its top was over 0.1 eV lower (about 14% of a typical barrier) in 24, and that much higher in 11. Only 10 of the lower ones were converged saddles that lead to the products, and those were at most 0.5 eV lower.", "As a test of the program alone, VASP made r²SCAN+rVV10 single points on the same structures for 1099 steps of smaller fragments without spin. Its barriers differed from our DFT code's by a mean 0.004 eV (0.6% of their mean size), and by at most 0.03."], "outcome": "The top is a saddle that was converged on DFT's forces, with a negative curvature along its mode. DFT relaxations from its two sides gave the structures before and after it. Those could stop at 0.05 eV/Å, so either may be a shelf and no true minimum.", "top_above_the_reactants_eV": {"rev-vdW-DF2": 0.66, "r²SCAN+rVV10": 0.7, "optB88-vdW": 0.66, "RPBE": 0.53, "range": "0.17 eV, 27% of their mean size (0.04 eV without RPBE)"}, "top_above_the_free_molecule_eV": {"rev-vdW-DF2": -1.52, "r²SCAN+rVV10": -1.6, "optB88-vdW": -1.58, "RPBE": 0.36, "range": "1.96 eV, 155% of their mean size (0.08 eV without RPBE)", "signs": "differ, but only by RPBE's"}, "reaction_energy_eV": {"rev-vdW-DF2": -0.13, "r²SCAN+rVV10": -0.13, "optB88-vdW": -0.13, "RPBE": -0.45, "range": "0.32 eV, 152% of their mean size (0.00 eV without RPBE)", "signs": "agree"}, "rates": {"about": "By transition-state theory, at kT/h over the highest in free energy of the top and the two sides, with no tunnelling, diffusion or count of equivalent paths. Where two fragments meet, a constant is per site, and is to be multiplied by both coverages. The adsorbate's atoms vibrate harmonically on a rigid slab, with imaginary modes and those under 50 cm⁻¹ raised to that, which understates the entropy of what is loosely bound.", "°C": [200, 300, 400], "forward": {"rev-vdW-DF2_zero_point_change_to_the_top_eV": -0.05, "rev-vdW-DF2_prefactor_over_the_top_at_300_°C_per_s": "2.4e+13", "log10_rate_constant_per_s": {"rev-vdW-DF2": [6.9, 8.1, 8.9], "r²SCAN+rVV10": [6.4, 7.7, 8.6], "optB88-vdW": [6.9, 8.1, 8.9], "RPBE": [8.3, 9.2, 9.9], "range": [1.9, 1.5, 1.3], "range_without_RPBE": [0.5, 0.4, 0.3]}}, "backward": {"rev-vdW-DF2_zero_point_change_to_the_top_eV": 0.0, "rev-vdW-DF2_prefactor_over_the_top_at_300_°C_per_s": "9.2e+11", "log10_rate_constant_per_s": {"rev-vdW-DF2": [3.6, 5.0, 6.1], "r²SCAN+rVV10": [3.2, 4.7, 5.8], "optB88-vdW": [3.7, 5.1, 6.1], "RPBE": [1.7, 3.5, 4.7], "range": [2.0, 1.6, 1.4], "range_without_RPBE": [0.5, 0.4, 0.3]}}, "from_the_gas": {"about": "Of an ideal gas that is trapped at every collision, and then either leaves or takes this step, on 15 sites a nm².", "collisions_per_site_and_s_at_10_Pa": [5600.0, 5100.0, 4700.0], "log10_chance_per_collision": {"rev-vdW-DF2": [0.0, 0.0, 0.0], "r²SCAN+rVV10": [0.0, 0.0, 0.0], "optB88-vdW": [0.0, 0.0, 0.0], "RPBE": [-12.6, -11.7, -11.1], "range": [12.6, 11.7, 11.1], "range_without_RPBE": [0.0, 0.0, 0.0]}}}, "in_rev-vdW-DF2": {"apart": {"Ti(N(CH3)2)2Cl2*": "Ti to 4 Al and 1 Ti; N to 1 Al (×2); Cl to 1 Al (×2)", "Ti(N(CH3)2)Cl2*": "Ti to 4 Al and 1 Ti; N to 1 Al; Cl to 1 Al", "N(CH3)2*": "N to 2 Al"}, "along_the_path": {"before": {"eV_against_the_top_on_the_structures_mesh": -0.66, "parting_Ti1–N15_Å": 2.27, "bonded": "Ti to 4 Al and 1 Ti; N to 1 Al (×2); Cl to 1 Al (×2)"}, "top": {"eV_against_the_top_on_the_structures_mesh": 0.0, "parting_Ti1–N15_Å": 3.33, "bonded": "Ti to 4 Al and 1 Ti; N to 1 Al (×2); Cl to 1 Al (×2)"}, "after": {"eV_against_the_top_on_the_structures_mesh": -0.45, "parting_Ti1–N15_Å": 3.98, "bonded": "Ti to 4 Al and 1 Ti; N to 1 Al; N to 2 Al; Cl to 1 Al (×2)"}}, "at_the_top": {"bonds_to_the_slab_Å": {"Ti1–Ti(s)": [2.74], "Ti1–Al(s)": [2.8, 2.92, 3.01, 3.05], "N6–Al(s)": [2.0], "N15–Al(s)": [1.91], "Cl20–Al(s)": [2.55], "Cl21–Al(s)": [2.5]}, "own_bonds_Å": {"Ti1–N6": 2.12, "C2–N6": 1.48, "N6–C7": 1.48, "C11–N15": 1.46, "N15–C16": 1.47, "Ti1–Cl20": 2.33, "Ti1–Cl21": 2.38}, "bader_charge_e": -1.75, "bader_charges_e": {"Ti1": 1.21, "C2": 0.28, "N6": -1.34, "C7": 0.3, "C11": 0.32, "N15": -1.38, "C16": 0.31, "Cl20": -0.72, "Cl21": -0.75}, "work_function_eV": {"clean": 4.3, "with_it": 3.87}, "d_band_centre_of_the_bonded_atoms_when_clean_eV": 1.23, "largest_move_of_a_slab_atom_Å": 0.16, "wavenumbers_cm-1": "133i 58 74 80 92 108 114 130 154 164 175 186 196 206 212 240 253 261 265 291 295 317 350 357 399 484 493 887 911 1013 1032 1064 1066 1085 1106 1114 1116 1199 1215 1384 1385 1408 1410 1411 1416 1423 1432 1433 1434 1448 1457 2858 2860 2873 2896 2897 2921 2931 2954 2982 3008 3009 3018", "structure_Å": "Ti1 0.00 0.00 1.53; C2 2.63 1.00 2.61; H3 3.41 1.79 2.63; H4 3.01 0.16 2.02; H5 2.48 0.65 3.65; N6 1.37 1.53 2.06; C7 0.98 2.70 2.88; H8 0.72 2.40 3.90; H9 1.82 3.41 2.92; H10 0.12 3.23 2.44; C11 -3.23 -1.57 2.65; H12 -2.75 -1.21 3.58; H13 -4.11 -2.18 2.96; H14 -3.60 -0.70 2.09; N15 -2.32 -2.37 1.84; C16 -1.94 -3.57 2.60; H17 -1.23 -4.19 2.03; H18 -1.47 -3.29 3.56; H19 -2.83 -4.20 2.82; Cl20 -1.75 1.25 2.42; Cl21 1.06 -1.88 2.53; Ti(s) -0.09 -0.15 -1.21; Al(s) -1.52 -2.23 0.12; Al(s) 1.34 2.01 0.12; Al(s) 1.27 -2.32 0.08; Al(s) -1.49 2.00 0.00"}}, "run_times": ["a search for a fragment's poses with the learned potential PET-MAD (105 atoms): 1,803 s on 16 vCPUs (Intel Xeon).", "a search for a step's saddles with the learned potential PET-MAD (105 atoms): 1,832 s on 16 vCPUs (Intel Xeon).", "rev-vdW-DF2 search for a saddle and its ends in our DFT code, with the learned potential PET-MAD choosing the steps (105 atoms): 267 s on 16 vCPUs (AMD EPYC).", "rev-vdW-DF2 relaxation of a slab in our DFT code (84 atoms): 22 s on 16 vCPUs (AMD EPYC).", "rev-vdW-DF2 single point on a slab in our DFT code, with a search for lower electronic states, 3 runs (84 to 105 atoms): 15 to 368 s each on 16 vCPUs (AMD EPYC, Intel Xeon).", "r²SCAN+rVV10 single point on a slab in our DFT code, with a search for lower electronic states, 2 runs (84 to 105 atoms): 85 to 141 s each on 16 vCPUs (AMD EPYC).", "optB88-vdW single point on a slab in our DFT code, with a search for lower electronic states, 2 runs (84 to 105 atoms): 29 to 71 s each on 16 vCPUs (AMD EPYC).", "RPBE single point on a slab in our DFT code, with a search for lower electronic states, 2 runs (84 to 105 atoms): 21 to 33 s each on 16 vCPUs (AMD EPYC).", "searches for saddles and their ends with a learned potential, and not DFT (105 atoms): 12 s on one shared H100.", "rev-vdW-DF2 force constants of an adsorbate by finite differences in our DFT code, 4 runs (105 atoms): 494 to 1,553 s each on 16 vCPUs (AMD EPYC, Intel Xeon)."]}